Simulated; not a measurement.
{"material": "amorphous Y₉₀Hf₁₀ oxide", "family": "amorphous high-κ oxides", "design": {"base": "Y", "second": "Hf", "second_percent": 10, "third": null, "third_percent": 0, "fourth": null, "fourth_percent": 0, "nitrogen": 0}, "nominal_atomic_percent": {"Hf": 3.92, "O": 60.78, "Y": 35.29}, "method": "One cell of this glass, which learned potentials quenched from the melt and DFT then relaxed. One cell's values scatter about the glass's. Springs kept the hot anions from pairing. So fast a quench leaves more disorder than a real glass has, and the composition may really crystallise or unmix. VASP then calculated the cells in r²SCAN+rVV10 at one k-point, without spin. A cell counts as relaxed if no force is over 0.15 eV/Å. A learned potential proposes how the ions follow a strain or a field, and directions in which it slides are pinned. That can leave one cell's modulus a fifth too high. The moduli are Voigt's averages, an upper bound. Neighbours are counted within 1.32 times the cation's usual distance to its three nearest anions, and their means are over the cations. The mean bond length averages each kind of bond's median. The formation energy is from the elements' crystals and molecules, whose runs had their own cutoff and k-meshes, with no correction. The electrons' responses are plain r²SCAN's. The spectrum is of independent electrons on a finer mesh, with the empty bands raised by HSE06's shift. Tauc's line is fitted where α is 30,000 to 200,000 per cm, and no gap is given where it ends well below the cells' lowest transitions. The index is at 633 nm, from ε∞ in a finite field, with that spectrum's dispersion.", "check_against_measurements": {"summary": "Against measurements on dense films and bulk glasses of oxides and oxynitrides, this method's mean error, and its root-mean-square error in a change, were: density 1% low and 5% (45 cases); Young's modulus 18% low and 21% (29 cases); index 1% high and 3% (34 cases); dielectric constant κ 3% low and 37% (76 cases); Tauc gap 13% low and 23% (31 cases, and 1 with no value). Over amorphous materials of all sorts, they were 1% high and 2% for 50 bond lengths, and 1% high and 13% for 53 coordination numbers. No formation energy or thermal conductivity was compared.", "properties": {"density": {"bar": "met", "least_change_taken_as_resolved": "12%"}, "Young's modulus": {"bar": "missed, with an error in a change of 21% (23% among films), against a bar of 11% and 64% for predicting no change", "least_change_taken_as_resolved": "26%"}, "refractive index": {"bar": "missed, with an error in a change of 4.1% among films, against a bar of 3.5% and 19% for predicting no change", "least_change_taken_as_resolved": "7%"}, "dielectric constant κ": {"bar": "missed, with an error in a change of 37% (45% among films), against a bar of 15% and 90% for predicting no change", "least_change_taken_as_resolved": "57%"}, "Tauc gap": {"bar": "missed, with an error in a change of 23%, against a bar of 9% and 39% for predicting no change", "least_change_taken_as_resolved": "26%"}, "mean bond length": {"bar": "missed, with an error in a change of 2.7% among films, against a bar of 2% and 22% for predicting no change", "least_change_taken_as_resolved": "4%"}, "mean coordination number": {"bar": "missed, with an error in a change of 13% (15% among films), against a bar of 10% and 69% for predicting no change", "least_change_taken_as_resolved": "17%"}}}, "atoms_in_the_cell": {"Hf": 4, "O": 62, "Y": 36}, "density_g_per_cm3": 5.443, "youngs_modulus_gpa": 123.067, "mean_coordination": 5.975, "mean_bond_length_angstrom": 2.263, "formation_energy_ev_per_atom": -3.833, "static_dielectric_constant": 16.912, "refractive_index": 1.978, "tauc_gap_ev": 5.306, "bulk_modulus_gpa": 114.783, "shear_modulus_gpa": 46.57, "electronic_dielectric_constant": 3.801, "hse06_gap_between_levels_at_gamma_ev": 5.066, "failures": [], "structure_from_the_learned_potential": {"cubic_cell_side_angstrom": 11.435, "positions_angstrom": {"Hf": [[6.64, 0.225, 1.029], [3.617, 5.26, 7.115], [11.343, 4.192, 0.744], [3.56, 7.689, 4.2]], "O": [[1.586, 7.874, 4.489], [6.213, 8.057, 9.315], [1.028, 10.796, 5.384], [3.077, 3.083, 3.037], [8.512, 10.808, 1.58], [8.886, 5.745, 8.54], [7.379, 4.745, 10.572], [9.074, 1.822, 3.336], [4.077, 9.45, 5.281], [4.81, 1.796, 8.981], [6.048, 0.864, 3.036], [0.401, 2.697, 2.117], [11.024, 5.174, 5.006], [3.837, 9.974, 8.234], [1.745, 4.12, 0.0], [2.061, 5.356, 5.873], [8.303, 5.22, 4.348], [0.434, 5.657, 2.14], [10.232, 7.997, 4.944], [10.372, 5.361, 10.767], [2.198, 0.864, 10.955], [3.251, 9.62, 11.017], [5.054, 4.615, 8.688], [2.877, 0.425, 2.278], [6.993, 1.617, 5.878], [4.966, 1.233, 0.33], [9.105, 8.166, 10.649], [3.191, 8.931, 2.57], [7.605, 2.052, 0.775], [9.81, 0.015, 8.827], [3.733, 6.788, 0.122], [4.504, 4.001, 0.256], [7.019, 10.067, 7.398], [1.28, 0.17, 8.119], [5.528, 7.124, 3.52], [0.433, 8.79, 1.816], [9.569, 8.728, 7.94], [3.429, 6.769, 8.516], [10.026, 3.02, 7.534], [6.465, 7.044, 0.921], [9.036, 7.701, 2.052], [11.236, 5.644, 7.657], [9.423, 11.039, 5.881], [7.209, 9.68, 4.378], [0.047, 11.306, 2.719], [3.079, 6.075, 2.942], [7.567, 2.386, 8.897], [7.143, 4.541, 6.855], [4.399, 6.801, 5.952], [1.167, 2.79, 5.176], [9.343, 4.729, 1.701], [6.384, 10.622, 10.66], [7.02, 7.243, 6.546], [5.928, 4.18, 3.184], [5.733, 9.869, 1.701], [2.404, 4.096, 8.289], [0.925, 7.57, 10.644], [11.169, 11.031, 0.023], [3.608, 0.812, 4.944], [0.833, 8.497, 7.751], [10.547, 2.563, 11.038], [4.656, 3.945, 5.856]], "Y": [[5.863, 2.815, 7.399], [10.14, 1.161, 1.542], [7.921, 3.451, 2.661], [2.373, 8.464, 9.285], [4.909, 5.631, 1.769], [1.564, 4.523, 3.812], [11.073, 10.342, 7.297], [1.446, 1.212, 3.833], [0.54, 6.979, 6.139], [8.468, 6.283, 0.282], [6.079, 2.875, 10.606], [1.764, 10.551, 1.001], [0.162, 9.454, 3.922], [9.203, 3.781, 9.617], [10.013, 9.317, 0.804], [8.411, 8.871, 6.055], [2.83, 11.03, 6.553], [5.304, 8.673, 7.152], [6.236, 5.613, 5.087], [8.678, 1.207, 7.388], [5.21, 8.541, 11.28], [4.793, 2.495, 4.156], [7.051, 8.438, 2.659], [7.949, 9.651, 9.273], [9.248, 4.934, 6.473], [10.007, 6.187, 3.367], [4.392, 10.682, 3.379], [3.274, 5.07, 10.152], [4.146, 0.075, 9.974], [7.881, 0.321, 4.34], [10.629, 7.104, 9.218], [0.243, 0.956, 9.885], [6.79, 6.004, 8.598], [0.737, 3.752, 6.994], [1.846, 7.21, 1.297], [3.02, 2.386, 0.949]]}}, "structure_relaxed_by_dft": {"cubic_cell_side_angstrom": 11.439, "positions_angstrom": {"Hf": [[6.636, 0.227, 1.035], [3.612, 5.25, 7.114], [11.339, 4.194, 0.756], [3.574, 7.683, 4.19]], "O": [[1.588, 7.838, 4.469], [6.207, 8.065, 9.312], [1.033, 10.782, 5.381], [3.065, 3.066, 3.048], [8.51, 10.806, 1.58], [8.886, 5.755, 8.562], [7.385, 4.745, 10.583], [9.076, 1.832, 3.332], [4.07, 9.445, 5.281], [4.822, 1.795, 8.987], [6.053, 0.863, 3.035], [0.408, 2.69, 2.111], [11.027, 5.172, 5.025], [3.838, 9.974, 8.236], [1.751, 4.166, 0.033], [2.054, 5.339, 5.876], [8.301, 5.245, 4.342], [0.428, 5.656, 2.157], [10.252, 8.011, 4.965], [10.381, 5.375, 10.783], [2.192, 0.87, 10.96], [3.256, 9.632, 11.021], [5.054, 4.617, 8.68], [2.885, 0.419, 2.276], [7.007, 1.628, 5.875], [4.962, 1.23, 0.334], [9.098, 8.178, 10.655], [3.195, 8.932, 2.572], [7.617, 2.047, 0.775], [9.817, 0.018, 8.82], [3.742, 6.796, 0.119], [4.504, 4.0, 0.246], [7.019, 10.071, 7.397], [1.276, 0.155, 8.125], [5.53, 7.137, 3.514], [0.452, 8.792, 1.805], [9.564, 8.732, 7.943], [3.393, 6.757, 8.51], [10.024, 3.036, 7.546], [6.479, 7.051, 0.923], [9.058, 7.706, 2.055], [11.238, 5.657, 7.669], [9.414, 11.051, 5.89], [7.22, 9.684, 4.377], [0.04, 11.3, 2.719], [3.094, 6.06, 2.94], [7.57, 2.401, 8.893], [7.149, 4.55, 6.86], [4.395, 6.794, 5.953], [1.149, 2.78, 5.179], [9.357, 4.724, 1.709], [6.385, 10.629, 10.667], [7.028, 7.243, 6.549], [5.927, 4.187, 3.186], [5.733, 9.872, 1.703], [2.399, 4.084, 8.292], [0.926, 7.588, 10.65], [11.17, 11.037, 0.019], [3.608, 0.808, 4.944], [0.835, 8.507, 7.758], [10.554, 2.569, 11.043], [4.663, 3.942, 5.854]], "Y": [[5.867, 2.821, 7.401], [10.139, 1.16, 1.537], [7.92, 3.457, 2.66], [2.378, 8.473, 9.286], [4.918, 5.632, 1.757], [1.563, 4.519, 3.816], [11.073, 10.346, 7.292], [1.442, 1.212, 3.828], [0.555, 6.986, 6.15], [8.482, 6.288, 0.286], [6.087, 2.872, 10.61], [1.769, 10.552, 0.997], [0.18, 9.439, 3.912], [9.206, 3.785, 9.626], [10.028, 9.318, 0.804], [8.412, 8.88, 6.06], [2.832, 11.031, 6.554], [5.307, 8.68, 7.146], [6.234, 5.611, 5.088], [8.689, 1.221, 7.394], [5.218, 8.552, 11.288], [4.795, 2.494, 4.157], [7.064, 8.445, 2.656], [7.948, 9.659, 9.277], [9.245, 4.96, 6.486], [10.017, 6.191, 3.379], [4.394, 10.683, 3.383], [3.269, 5.071, 10.15], [4.136, 0.079, 9.984], [7.89, 0.324, 4.34], [10.636, 7.116, 9.226], [0.239, 0.954, 9.886], [6.788, 6.01, 8.604], [0.723, 3.758, 6.989], [1.847, 7.192, 1.298], [3.013, 2.393, 0.95]]}}, "run_times": ["melt and quench on the learned potential PET-MAD-S 1.6 (with VASP's single points, to correct its pressure), 6 runs (102 atoms): 4,256 to 16,607 s each on 4 vCPUs (AMD EPYC, Intel Xeon).", "r²SCAN+rVV10 relaxation in VASP, 6 runs (102 atoms): 370 to 837 s each on 16 vCPUs (AMD EPYC, Intel Xeon).", "r²SCAN response to a field in VASP, 4 runs (102 atoms): 1,339 to 5,461 s each on 16 vCPUs (AMD EPYC, Intel Xeon).", "r²SCAN+rVV10 force constants in VASP, 4 runs (102 atoms): 594 to 1,778 s each on 16 vCPUs (AMD EPYC, Intel Xeon).", "r²SCAN+rVV10 elastic constants in VASP, 6 runs (102 atoms): 1,023 to 2,069 s each on 16 vCPUs (AMD EPYC, Intel Xeon).", "HSE06 levels in VASP, 4 runs (102 atoms): 401 to 761 s each on 16 vCPUs (AMD EPYC).", "r²SCAN optical spectrum in VASP, 4 runs (102 atoms): 797 to 1,110 s each on 16 vCPUs (AMD EPYC, Intel Xeon)."]}